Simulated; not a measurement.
{"step": "H in the O vacancy → the vacancy + H on a nearby anion, in a cell of charge +1", "site": "a vacancy of O", "place": "0.5 Å into the monoclinic HfO₂ from interface 2, monoclinic HfO₂(001) over amorphous SiO₂", "stack": "monoclinic HfO₂(001) on amorphous SiO₂", "series": ["the reactions of one O vacancy (at O212, a vacancy of O) in a stack of monoclinic HfO₂(001) on amorphous SiO₂, by the reagent", "the step H in the O vacancy → the vacancy + H on a nearby anion, in a cell of charge +1, at the O vacancy of amorphous SiO₂ in a stack of monoclinic HfO₂(001) on amorphous SiO₂, by its depth at interface 2, monoclinic HfO₂(001) over amorphous SiO₂"], "model": "The clean cell has 267 atoms and is 11.5 × 11.6 Å in the plane. It repeats 13 Å of monoclinic HfO₂ and 14 Å of amorphous SiO₂, with no vacuum. The periodic stack has 13 Å of monoclinic HfO₂(001), at its own lattice, and 14 Å of amorphous SiO₂, with two abrupt interfaces and no hydrogen. The glass was melted and quenched between the crystal's faces, with springs to keep the crystal whole, on the learned potential NEP89, and then annealed on the learned potential PET-MAD, while a restraint kept the layers from polarising along the normal. This one was chosen from 8 that r²SCAN relaxed, by their energies, gaps, built-in fields and odd coordinations. r²SCAN aged it by keeping whichever of 377 local disturbances lowered it, and relaxed its atoms and its period. It is one model of many possible local structures.", "method": "Plane-wave PAW DFT in our DFT code, with waves that fade out about a cutoff of 510 eV and end at 561, the one k-point (¼, ¼, ¼) and 0.01 eV of Gaussian smearing. A model of springs sketched routes for this step, with its possible partners and the sides from which they meet. A learned potential followed those, and proposed 4 routes. The meta-GGA r²SCAN took a single point at each one's top, and relaxed the ends of the lowest 3, with all atoms free in a fixed lattice. It ran a climbing-image nudged elastic band of five inner images on 1 of them. The screened hybrid HSE06 then relaxed that route's ends and band again. The values in the double range-separated hybrid HISS are single points on HSE06's structures. A charge's periodic images are removed by this study's own solution of Komsa and Pasquarello's model for layered dielectrics. A band edge is the bulk's in the same functional, lined up by the potential in its layer. Every functional's start, top and end were solved with a search for lower electronic states. This is one step at one site of one model, and another mechanism can be lower. The energies have no vibrations, tunnelling or temperature.", "known_errors": "Against 10 measured activation energies of H₂'s reaction with dangling bonds and of the H's loss, with zero-point terms, HSE06 was 0.35 eV off on average (16% of their size). That missed our marks, but beat predicting no change between like cases. The others' mean misses were: HISS 0.36 eV (17%), r²SCAN 0.39 eV (18%). At the Si and Ge of a channel, its barriers counted from H₂ in the gas were on average 0.33 eV too low (21%), and its energies to free an H atom 0.48 eV too high (18%). Some of the measured barriers count from H₂ dissolved in the oxide, which could move that first error by 0.1 eV (6%) either way. Those are all in Si, SiGe, SiC or SiO₂, and no other material's, passivant's or step's energy was checked. In 162 cases drawn at random, a wider search from another seed found a top over 0.1 eV lower in r²SCAN for 11, by up to 1.05 eV (65% of its barrier). In 124 cases, VASP's r²SCAN barrier on the same structures differed by 0.01 eV on average (0.9%).", "notes": ["The two paths differ in whether Hf5–Si187 changes, so some of the functionals' spread may come from that."], "conventions": "The reaction energy is the end's less the start's. Each is this route's own local minimum, with the reactants or the products side by side, and their lowest form can lie well under it. Atoms keep their numbers in the clean stack, but for added ones and the site's own H, which follow those, and z runs across the layers. Each near atom is given in one periodic image, so a bond may cross the cell's edge. An IAO charge is an atom's charge in our DFT code's intrinsic atomic orbitals. This thin cell's gap is wider than the bulk's, so it can hold a carrier on atoms that it would leave in a thick layer.", "bonds_in_HSE06": {"broken": ["Hf5–H268", "Si187–H268"], "formed": ["O128–H268"]}, "barrier_eV": {"HSE06": 2.49, "HISS": 2.71, "r²SCAN": 2.51}, "reverse_barrier_eV": {"HSE06": 0.44, "HISS": 0.53, "r²SCAN": 0.35}, "reaction_energy_eV": {"HSE06": 2.05, "HISS": 2.19, "r²SCAN": 2.16}, "agreement_of_the_functionals": {"spread_of_the_barrier": "0.22 eV, or 9% of HSE06's barrier", "all_give_the_reaction_energy_one_sign": true}, "paths": {"HSE06": {"distance_along_it_angstrom": [0.0, 0.58, 1.16, 1.73, 2.15, 2.62, 2.98], "uncorrected_energy_eV": [0.0, 0.24, 1.25, 2.5, 2.26, 2.11, 2.08], "lengths_angstrom": {"Hf5–H268": [2.14, 2.04, 1.95, 1.99, 2.21, 2.4, 2.49], "O128–H268": [2.69, 2.33, 1.81, 1.19, 0.99, 0.97, 0.97], "Si187–H268": [1.55, 1.54, 1.59, 1.85, 2.15, 2.54, 2.83]}}, "r²SCAN": {"distance_along_it_angstrom": [0.0, 0.4, 0.85, 1.31, 1.78, 2.39, 2.95], "uncorrected_energy_eV": [0.0, 0.09, 0.55, 1.6, 2.52, 2.28, 2.18], "lengths_angstrom": {"Hf5–Si187": [3.13, 3.09, 3.08, 3.02, 2.96, 2.85, 2.82], "Hf5–H268": [2.13, 2.07, 1.99, 1.94, 1.99, 2.31, 2.48], "O128–H268": [2.69, 2.48, 2.13, 1.69, 1.17, 0.98, 0.98], "Si187–H268": [1.55, 1.55, 1.55, 1.63, 1.87, 2.34, 2.82]}}}, "hydrogen's_vibrations_in_r²SCAN": {"moving_atoms_with_all_others_held": ["H268"], "harmonic_modes_per_cm": {"start": [863, 1233, 1842], "top": ["968i", 1075, 1692], "end": [586, 960, 3473]}, "zero_point_energy_to_add_eV": {"barrier": {"H": -0.073, "D": -0.051}, "reverse_barrier": {"H": -0.14, "D": -0.099}, "reaction_energy": {"H": 0.067, "D": 0.047}}}, "rates": {"about": "Estimates as (kT/h) exp(−barrier/kT), with any zero-point term above, and with no entropy or tunnelling. They are for atoms that already lie as at that end, so the supply of a reactant isn't in them. A barrier under 0.15 eV has none, nor has a path with no top between its ends, or an end that is held or that lies over a dip. The isotope ratio is from the harmonic partition functions of the modes above. An error of 0.1 eV is a factor of 18 at 125 °C, and of 6 at 400 °C.", "forward at 125 °C": {"log10_per_second": {"HSE06": -17.7, "HISS": -20.5, "r²SCAN": -17.9}, "spread_in_decades": 2.8, "rate_over_that_with_D_for_every_moving_H": 2.0}, "forward at 400 °C": {"log10_per_second": {"HSE06": -4.9, "HISS": -6.6, "r²SCAN": -5.1}, "spread_in_decades": 1.7, "rate_over_that_with_D_for_every_moving_H": 1.6}, "reverse at 125 °C": {"log10_per_second": {"HSE06": 9.1, "HISS": 8.0, "r²SCAN": 10.3}, "spread_in_decades": 2.3, "rate_over_that_with_D_for_every_moving_H": 3.7}, "reverse at 400 °C": {"log10_per_second": {"HSE06": 10.9, "HISS": 10.2, "r²SCAN": 11.6}, "spread_in_decades": 1.4, "rate_over_that_with_D_for_every_moving_H": 2.4}}, "electrons_in_HSE06": {"gap of monoclinic HfO₂, eV": 5.68, "start": {"iao_charges": {"H268": -0.27, "Si187": 1.64, "Hf5": 1.53, "Hf8": 1.59, "O128": -0.76}, "localised orbitals over the valence edge of monoclinic HfO₂": [{"eV": 5.44, "spin": "both", "filling": 0.0, "largest_shares": {"Hf5": 0.37, "H268": 0.12}}]}, "top": {"iao_charges": {"H268": 0.18, "Si187": 1.3, "Hf5": 1.4, "Hf8": 1.58, "O128": -0.76}, "localised orbitals over the valence edge of monoclinic HfO₂": [{"eV": 1.1, "spin": "both", "filling": 1.0, "largest_shares": {"H268": 0.22, "Si187": 0.2, "O128": 0.12, "Hf5": 0.1}}, {"eV": 5.52, "spin": "both", "filling": 0.0, "largest_shares": {"Hf5": 0.3, "Si187": 0.07, "Hf10": 0.07, "H268": 0.06}}]}, "end": {"iao_charges": {"H268": 0.37, "Si187": 1.12, "Hf5": 1.37, "Hf8": 1.58, "O128": -0.72}, "localised orbitals over the valence edge of monoclinic HfO₂": [{"eV": 1.59, "spin": "both", "filling": 1.0, "largest_shares": {"Si187": 0.38, "Hf5": 0.19, "O239": 0.1, "O243": 0.07}}, {"eV": 5.52, "spin": "both", "filling": 0.0, "largest_shares": {"Hf5": 0.35, "Hf10": 0.06}}]}}, "ends_in_HSE06": {"start": [{"atom": "H268", "bonds_angstrom": {"Si187": 1.552, "Hf5": 2.141}, "bond_angles_degrees": [114.1]}, {"atom": "Si187", "bonds_angstrom": {"H268": 1.552, "O243": 1.601, "O216": 1.61, "O239": 1.629}, "bond_angles_degrees": [97.3, 104.3, 107.0, 113.5, 114.2, 117.9]}, {"atom": "Hf5", "bonds_angstrom": {"O128": 1.999, "O112": 2.023, "O110": 2.04, "O223": 2.063, "H268": 2.141, "O251": 2.183, "O239": 2.817}}, {"atom": "Hf8", "bonds_angstrom": {"O143": 2.005, "O126": 2.044, "O102": 2.101, "O113": 2.128, "O234": 2.128, "O95": 2.242}}, {"atom": "O128", "bonds_angstrom": {"Hf5": 1.999, "Hf9": 2.116, "Hf15": 2.191}, "bond_angles_degrees": [99.5, 104.0, 156.5]}], "end": [{"atom": "H268", "bonds_angstrom": {"O128": 0.971}}, {"atom": "Si187", "bonds_angstrom": {"O216": 1.658, "O243": 1.678, "O239": 1.69, "Hf5": 2.822}, "bond_angles_degrees": [77.9, 104.5, 105.2, 110.4, 112.5, 140.2]}, {"atom": "Hf5", "bonds_angstrom": {"O112": 2.006, "O223": 2.05, "O251": 2.072, "O110": 2.143, "O128": 2.178, "Si187": 2.822}}, {"atom": "Hf8", "bonds_angstrom": {"O143": 2.006, "O126": 2.048, "O234": 2.106, "O102": 2.127, "O113": 2.128, "O95": 2.254}}, {"atom": "O128", "bonds_angstrom": {"H268": 0.971, "Hf5": 2.178, "Hf9": 2.229, "Hf15": 2.249}, "bond_angles_degrees": [84.1, 97.0, 100.8, 103.7, 106.4, 151.7]}]}, "near_atoms_in_HSE06_angstrom": {"start": {"H268": [0.37, 1.12, -0.97], "O128": [-0.89, -0.63, 0.63], "Si187": [0.46, -0.08, -1.96], "Hf5": [-1.46, 1.21, 0.13], "O243": [1.12, -1.25, -1.09], "Hf9": [0.14, -2.47, 0.42], "O239": [-1.13, -0.18, -2.3], "O107": [1.69, -1.56, 1.55], "O95": [1.36, 1.79, 1.96], "O234": [2.86, 0.9, -1.25], "O110": [-2.79, 0.74, 1.61], "O84": [-0.16, -0.24, 3.27], "Hf15": [-1.9, -1.0, 2.54], "O112": [-1.23, 2.76, 1.4], "O216": [1.35, 0.41, -3.21], "O223": [-3.11, 0.79, -1.04], "Hf19": [1.87, 0.06, 2.89], "O251": [-1.55, 3.02, -1.09], "O100": [-0.98, -2.81, 2.14], "Hf8": [2.84, 2.3, 0.35], "O217": [-1.68, -3.23, -0.61], "Si164": [2.57, 1.44, -2.78], "O126": [1.55, 3.86, 0.58], "O134": [1.9, 2.89, -2.72]}, "top, those over 0.1 Å from the start": {"H268": [0.0, 0.0, 0.0], "Si187": [0.39, -0.02, -1.8], "Hf5": [-1.48, 1.33, 0.04], "O216": [1.26, 0.44, -3.1]}, "end, those over 0.1 Å from the start": {"H268": [0.11, -0.33, 1.04], "O128": [-0.77, -0.6, 0.71], "Si187": [0.36, 0.06, -1.76], "Hf5": [-1.4, 1.37, 0.02], "O243": [1.12, -1.22, -0.99], "Hf9": [0.2, -2.58, 0.38], "O239": [-1.15, -0.35, -2.39], "O216": [1.29, 0.38, -3.09]}}, "run_times": ["r²SCAN relaxation in our DFT code (267 atoms): 128 s on 16 vCPUs (AMD EPYC).", "r²SCAN single point with a search for lower states in our DFT code, 4 runs (267 atoms): 174 to 369 s each on 32 vCPUs (AMD EPYC, Intel Xeon).", "sketches of the reaction's routes from a model of springs: 5 s on 2 vCPUs (AMD EPYC).", "searches for saddles and their ends with a learned potential, and not DFT (267 atoms): 31 s on one shared H100.", "r²SCAN single point in our DFT code, 4 runs (267 atoms): 99 to 181 s each on 16 vCPUs (AMD EPYC, AMD EPYC 9755, Intel Xeon, Intel Xeon 6975P-C).", "r²SCAN relaxation of a reaction's end in our DFT code, 6 runs (267 atoms): 147 to 566 s each on 16 vCPUs (AMD EPYC 9755, AMD EPYC 9R45, Intel Xeon, Intel Xeon 6975P-C, Intel Xeon Platinum 8488C).", "r²SCAN elastic band in our DFT code (267 atoms): 761 s on 32 vCPUs (AMD EPYC).", "HSE06 relaxation in our DFT code (267 atoms): 445 s on 32 vCPUs (AMD EPYC).", "HSE06 single point with a search for lower states in our DFT code (267 atoms): 61 s on one H200.", "HSE06 relaxation of a reaction's end in our DFT code (267 atoms): 732 s on 32 vCPUs (AMD EPYC 9755).", "HSE06 relaxation of a reaction's end in our DFT code (267 atoms): 25 s on one H100.", "HSE06 elastic band in our DFT code (267 atoms): 138 s on one H100.", "HSE06 single point with a search for lower states in our DFT code, 3 runs (267 atoms): 65 to 67 s each on one H100.", "HISS single point with a search for lower states in our DFT code, 3 runs (267 atoms): 81 to 85 s each on one H100.", "HISS single point with a search for lower states in our DFT code (267 atoms): 89 s on one H200.", "r²SCAN displacements of hydrogen in our DFT code, 3 runs (267 atoms): 241 to 559 s each on 16 vCPUs (AMD EPYC 9R45, Intel Xeon 6975P-C)."]}